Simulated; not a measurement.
{"title": "A matched pair for the selective deposition of HfO₂: Hf(NMe₂)₄, with aniline as the inhibitor, on H-terminated Ge and on HfO₂", "precursor": "Hf(NMe₂)₄ [tetrakis(dimethylamido)hafnium]", "inhibitor": "aniline", "co-reactant": "H₂O [water]", "series": ["Selective deposition: Hf(NMe₂)₄ [tetrakis(dimethylamido)hafnium], after aniline, on two surfaces. The first is each member in turn, and the second is amorphous HfO₂ with 6.7 OH per nm²"], "method": "Plane-wave PAW DFT, on periodic slabs. Learned potentials quenched any glass and proposed the poses and paths, and r²SCAN+rVV10 refined the lowest, so it gives the structures, bond lengths and charges. The other functionals' energies are single points on those structures, with hybrids only where the slab has a gap. A lower pose or path may exist, and only a few sorts of first reaction were searched. On a layer those were up to three sorts at what is left of the surface, and one attack on the inhibitor.", "known_errors": "Such calculations failed our test of whether they predict a measured selectivity. A kinetic rule, which we fixed beforehand, turned their energies into a call of growth on one surface, on the other, or with no selectivity. It was right for 22 of 50 published cases (44%), where always saying “no selectivity” is right for 25. Of the 25 selective cases it got 6 and had 3 backwards, and it called 9 of the other 25 selective. Where all the functionals agreed it was right for 19 of 38. On 24 further cases it got 11, as does that same guess. This tests the slabs, the energies and that rule together, and says nothing of any one energy's accuracy. The simpler comparisons of rates that are given here weren't tested themselves, and neither they nor the methods' agreement should be read as a forecast of whether or where a film grows. Each surface is one small, ideal patch, which is taken to stay as it is. A rate is that of the most reactive site that was found, however scarce, so a face with few such sites can seem as reactive as one with many. Steps, grain boundaries, dirt, later reactions, the precursor's decomposition in the gas and the growth of nuclei are left out, so a ratio of first steps' rates isn't a film's selectivity. This method's transition states missed our check against measurements: r²SCAN+rVV10 put 18 of 19, mostly of small molecules on silicon and metals, lower against the gas than experiments do, and was off by 0.38 eV on average (76% of their mean size, or 3.7 decades in a rate at 250 °C), and rev-vdW-DF2 by 0.30 eV (59%). A second check judged r²SCAN+rVV10's mean errors by pass marks that we fixed beforehand. Its measurements are mostly of small molecules, and its desorptions mostly of weakly bound ones, near 200 K. The 55 free-energy barriers to desorption from metals were 22% off, mostly too high, which passes, but is no better than guessing one value for all (rev-vdW-DF2 was 30% off, mostly too low, and misses). Without Au and Ag r²SCAN+rVV10's error is 32%, which would miss. The 31 on bare oxides and graphite were 18% off, which passes (rev-vdW-DF2 was 29% off, and misses). The 20 prefactors of desorption were 1.5 decades off, mostly too high, which only just passes, but is no better than guessing one value for all. The 16 free-energy barriers to a first reaction on metals were 26% off, mostly too low, which misses (rev-vdW-DF2 was 26% off, mostly too low, and misses). The 14 free-energy barriers to a layer's decomposition on metals were 51% off, mostly too high, which misses, and is no better than guessing one value for all (rev-vdW-DF2 was 50% off, and misses). The worst was four times too high, in a perfect layer that left its fragments no free site, and 3 more layers gave no value. The 10 chances that a precursor reacts at a collision were 4.2 decades off, too high in 8, which misses, and is no better than guessing one value for all (rev-vdW-DF2 was 4.0 decades off, too high in 8, and misses). About half of those references are our estimates from the dose that saturates a face, whereas the calculation is for its best site. The 12 chances that H₂ or CH₄ reacts at a collision with a metal were 1.6 decades off, too high in 12, which passes (rev-vdW-DF2 was 1.0 decades off, too high in 10, and passes). The 43 full layers' densities were 27% off, which misses. On metals the outcome was right for 42 of 43 molecules that react on heating, and 18 of 27 that leave whole, which misses. Another 5 of its slowest cases hadn't ended. No rate was checked for a precursor of Mo, Ru or Hf, on a native oxide, or for any precursor on a layer. Our H-terminated Ge(100) is taken to keep all its H, but a dimer's loss of H₂ costs only 1.3 eV on average in r²SCAN+rVV10. So a hot face has some bare dimers, whose reactions are left out, and can outweigh those that are given.", "definitions": "Energies are electronic ones, in eV, with no zero-point term. A binding energy, a top and a reaction energy count from the surface and the molecule apart, and are negative where they lie lower. A reaction's top is its highest saddle, or what stands in for one, and its products may lie higher still. Its barrier is that top above the whole molecule's bound state, as it's given. No barrier was searched between that state and the gas or a path's start, so the desorption barrier is taken as the binding's size. A reaction's values are those of the site where its path was followed, and its product may lie lower at another. A table of the fastest reaction's rates takes each method's own fastest at each temperature. But on a layer each reaction's way in from the gas was followed too, and gives the top where it's the harder step. A layer's loss counts from the intact layer, with any co-reactant apart. It's that of one of the better-held molecules, so a weaker one may go sooner, and the last ones later. A method that has no value for it is given r²SCAN+rVV10's in the fates. Those and the uptakes are a freshly dosed layer's, before any co-reactant. A star marks what is bound to the surface, and ·H a molecule or ligand that has taken up a hydrogen.", "rates": {"about": "Rates are by transition-state theory, from each named method's energies on r²SCAN+rVV10's structures, with a value for each temperature. The spread is the range of the methods' logarithms. rev-vdW-DF2 and optB88-vdW are close kin, so their agreement shows little. Gases are ideal, with their translation, rigid rotation, symmetry number and spin. Calculated vibrations are r²SCAN+rVV10's harmonic ones, of the whole molecule and of the surface's light atoms that it engages. A small imaginary one counts as real, and any under 50 cm⁻¹ is raised to that. Estimated vibrations come from a rule of ours, which turns a gas's rigid motions into soft vibrations and is fitted to calculated ones, so their prefactors are only typical ones. On 919 calculated states, most of them outside that fit, it misses the free energy's thermal part by 12% on average (about 13-fold in a rate at 280 °C), and by far more with bulky ligands, so it's shifted to match a like calculated state where there is one. For a bulky precursor that is bonded or reacting on an insulator's layer, that shift instead comes from fits of ours to how tightly its structure is held, made on about 4,000 calculated states. With each face left out in turn, they miss those states' thermal part by 5% on average (about threefold in a rate at 250 °C). They're less sure in the most crowded states, and at a top that is no saddle. Every site is taken to cover 0.2 nm², to match the calculated one, to ignore its neighbours and to trap each molecule that strikes it while it's empty. Desorption follows from that by detailed balance. “At once” marks a constant over kT/h, about 10¹³ s⁻¹, where this theory fails and no spread is given. A reaction's rate is how fast an unreacted site is converted for good, if that were its only reaction. A product can fall back until its by-product leaves, or until a further step uses it up, which is assumed to take a second. Only the time that a site spends unreacted is counted, so a rate can exceed that step's. A layer's group that leaves as a molecule counts as lost only once it's in the gas. The rate includes the wait for a molecule, so it can't exceed the collisions, and methods that all reach that limit may still differ on the barrier. Tunnelling, other conformers and a weakly bound molecule's free gliding are left out, so the spread isn't the whole error. These are single steps on an ideal face, and not rates of growth.", "celsius": [150, 250, 350], "pressures_Pa": {"precursor": 10, "inhibitor": 100, "co-reactant": 100}}, "surfaces": {"H-terminated Ge": {"is": "Ge(100)-(2×1), with one H on each dimer atom", "slab's_band_edges_from_the_vacuum_eV": {"r²SCAN+rVV10": {"highest_filled": -4.93, "lowest_empty": -3.54}, "HSE06-D3(BJ)": {"highest_filled": -5.11, "lowest_empty": -3.32}}}, "HfO₂": {"is": "amorphous HfO₂ with 6.7 OH per nm²", "note": "This is one patch of 1.2 nm² of one glass, whose sites differ from each other and from other patches'.", "slab's_band_edges_from_the_vacuum_eV": {"r²SCAN+rVV10": {"highest_filled": -5.69, "lowest_empty": -1.4}, "HSE06-D3(BJ)": {"highest_filled": -6.39, "lowest_empty": -1.07}}}}, "precursor_on_the_clean_surfaces": {"H-terminated Ge": {"cell": "1.28 nm², 80 atoms before the gas, 2×2 k-points and 510 eV", "whole_molecule": {"held_by": "no bond or hydrogen bond, going by distances", "shortest_distances_Å": {"its Hf to the face's H": 3.11}, "binding_energy_eV": {"r²SCAN+rVV10": -0.7, "rev-vdW-DF2": -0.6, "optB88-vdW": -0.85, "HSE06-D3(BJ)": -0.85, "ωB97M-V": -0.81, "spread": "0.25 eV (36%)"}, "vibrations": "calculated", "desorption": {"log10_rate_constant_per_second": {"r²SCAN+rVV10": [11.8, "at once", "at once"], "rev-vdW-DF2": ["at once", "at once", "at once"], "optB88-vdW": [10.0, 11.8, 12.9], "HSE06-D3(BJ)": [10.1, 11.8, 12.9], "ωB97M-V": [10.5, 12.2, "at once"]}}}, "fastest_reaction_by_r²SCAN+rVV10_at_250_C": {"equation": "Ge–H* + Hf(NMe₂)₄ → Ge–Hf(NMe₂)₃* + HNMe₂", "sort": "exchange of its NMe₂ with the face's Ge–H", "lengths_at_its_top_Å": {"Ge–H, parting": 1.74, "H–N, forming": 1.46, "Hf–Ge, forming": 4.39}, "desorption_barrier_of_the_by_product_eV": {"r²SCAN+rVV10": 0.4, "rev-vdW-DF2": 0.34, "optB88-vdW": 0.44, "HSE06-D3(BJ)": 0.33, "ωB97M-V": 0.42, "spread": "0.11 eV (27%)"}, "vibrations": "calculated"}, "other_reactions": [{"equation": "Ge–H* + Hf(NMe₂)₄ → Ge–NMe₂* + HfH(NMe₂)₃", "doubts": ["Some of these results are doubtful; see the notes after them."], "notes_on_the_results": {"doubts": ["Another proposed path, which might be lower, came to nothing in DFT."]}}]}, "HfO₂": {"cell": "1.19 nm², 105 atoms before the gas, 1×1 k-points and 540 eV", "doubts": ["Some of these results are doubtful; see the notes after them."], "whole_molecule": {"held_by": "1 bond between its Hf and the face's O, 1 bond between its N and the face's Hf and 1 hydrogen bond between its N and the face's H", "shortest_distances_Å": {"its Hf to the face's O": 2.13, "its N to the face's Hf": 2.33, "its N to the face's H": 1.88}, "its_most_stretched_bond": "Hf–N, by 11%", "bader_charge_of_the_bound_molecule_e": 0.07, "binding_energy_eV": {"r²SCAN+rVV10": -2.19, "rev-vdW-DF2": -1.83, "optB88-vdW": -2.14, "HSE06-D3(BJ)": -2.18, "ωB97M-V": -2.24, "spread": "0.41 eV (19%)"}, "vibrations": "calculated", "desorption": {"log10_rate_constant_per_second": {"r²SCAN+rVV10": [-2.5, 2.2, 5.5], "rev-vdW-DF2": [5.7, 8.3], "optB88-vdW": [-1.9, 2.7, 5.9], "HSE06-D3(BJ)": [-2.4, 2.3, 5.5], "ωB97M-V": [-3.2, 5.0]}}}, "fastest_reaction_by_r²SCAN+rVV10_at_250_C": {"equation": "O–H* + Hf(NMe₂)₄ → O–Hf(NMe₂)₃* + HNMe₂", "doubts": ["Some of these results are doubtful; see the notes after them."], "sort": "exchange of its NMe₂ with the face's O–H", "lengths_at_its_top_Å": {"O–H, parting": 1.1, "Hf–O, forming": 2.56}, "desorption_barrier_of_the_by_product_eV": {"r²SCAN+rVV10": 1.08, "rev-vdW-DF2": 0.94, "optB88-vdW": 1.08, "HSE06-D3(BJ)": 0.92, "ωB97M-V": 1.17, "spread": "0.25 eV (23%)"}, "vibrations": "calculated and estimated", "notes_on_the_results": {"doubts": ["Another proposed path, which might be lower, came to nothing in DFT."]}}, "other_reactions": [{"equation": "Hf(NMe₂)₄ → HfC₈H₂₄N₄(H)*, with what it took from the face in brackets", "no_result": "DFT followed it, but its top, its product or its rate was unsound, so its values are left out. As calculated it wasn't clearly faster than those that are given, though it might be."}, {"equation": "Hf(NMe₂)₄ → Hf(NMe₂)₃* + NMe₂*", "no_result": "DFT followed it, but its top, its product or its rate was unsound, so its values are left out. As calculated it wasn't clearly faster than those that are given, though it might be."}], "notes_on_the_results": {"doubts": ["The face has rearranged under the bound molecule, in that 1 of its Hf–O bonds parted. The binding includes that, and no barrier to it was searched for."]}}}, "inhibitor_on_the_clean_surfaces": {"H-terminated Ge": {"cell": "1.28 nm², 80 atoms before the gas, 2×2 k-points and 510 eV", "whole_molecule": {"held_by": "no bond or hydrogen bond, going by distances", "shortest_distances_Å": {"its C to the face's H": 2.61}, "binding_energy_eV": {"r²SCAN+rVV10": -0.39, "rev-vdW-DF2": -0.36, "optB88-vdW": -0.49, "HSE06-D3(BJ)": -0.5, "ωB97M-V": -0.47, "spread": "0.14 eV (36%)"}, "vibrations": "calculated", "desorption": {"log10_rate_constant_per_second": {"r²SCAN+rVV10": [12.7, "at once", "at once"], "rev-vdW-DF2": ["at once", "at once", "at once"], "optB88-vdW": [11.6, 12.5, 13.0], "HSE06-D3(BJ)": [11.4, 12.3, 12.9], "ωB97M-V": [11.8, 12.7, "at once"]}}}, "fastest_reaction_by_r²SCAN+rVV10_at_250_C": {"equation": "aniline → NHPh* + H*, by N–H scission", "doubts": ["Some of these results are doubtful; see the notes after them."], "sort": "scission of its N–H bond", "lengths_at_its_top_Å": {"N–H, parting": 1.02, "H–Ge, forming": 2.69, "N–Ge, forming": 2.2}, "reaction_energy_eV": {"r²SCAN+rVV10": 0.02, "rev-vdW-DF2": 0.09, "optB88-vdW": -0.08, "HSE06-D3(BJ)": -0.05, "ωB97M-V": -0.11, "spread": "0.20 eV"}, "vibrations": "calculated", "log10_prefactor_per_second_at_250_C": 11.4, "notes_on_the_results": {"doubts": ["By r²SCAN+rVV10 at 250 °C its product mostly falls back, so its rate rests on the assumed further step, and would be higher if that is quicker.", "Its reaction energy is that of a lower form of the product, to which no way was calculated."]}}, "other_reactions": [{"equation": "Ge–H* + aniline → Ge–NHPh* + H₂", "doubts": ["Its top is the highest structure on the lowest way through all that DFT's search calculated, and may be no true saddle."], "r²SCAN+rVV10": {"reaction_energy_with_the_by_product_in_the_gas_eV": -0.02}}]}, "HfO₂": {"cell": "1.19 nm², 105 atoms before the gas, 1×1 k-points and 540 eV", "whole_molecule": {"held_by": "1 bond between its N and the face's Hf and 1 hydrogen bond between its H and the face's O", "shortest_distances_Å": {"its N to the face's Hf": 2.45, "its H to the face's O": 1.93}, "bader_charge_of_the_bound_molecule_e": 0.05, "binding_energy_eV": {"r²SCAN+rVV10": -1.4, "rev-vdW-DF2": -1.18, "optB88-vdW": -1.42, "HSE06-D3(BJ)": -1.54}, "vibrations": "calculated", "desorption": {"log10_prefactor_per_second_at_250_C": 18.3, "log10_rate_constant_per_second": {"r²SCAN+rVV10": [3.1, 6.0, 8.0], "rev-vdW-DF2": [5.7, 8.1, 9.7], "optB88-vdW": [2.8, 5.8, 7.8], "HSE06-D3(BJ)": [1.4, 4.7, 6.9], "ωB97M-V": [1.9, 5.1, 7.2], "spread": [3.4, 2.8]}}}, "fastest_reaction_by_r²SCAN+rVV10_at_250_C": {"equation": "OH* + aniline → NHPh* + H₂O", "sort": "condensation of its N–H with the face's O–H group", "lengths_at_its_top_Å": {"N–H, parting": 1.44, "H–O, forming": 1.11, "Hf–N, forming": 2.28}, "reaction_energy_with_the_by_product_in_the_gas_eV": {"r²SCAN+rVV10": 0.28, "rev-vdW-DF2": 0.39, "optB88-vdW": 0.29, "HSE06-D3(BJ)": 0.1, "ωB97M-V": 0.25, "spread": "0.29 eV (104%)"}, "desorption_barrier_of_the_by_product_eV": {"r²SCAN+rVV10": 0.63, "rev-vdW-DF2": 0.58, "optB88-vdW": 0.65, "HSE06-D3(BJ)": 0.58, "ωB97M-V": 0.6, "spread": "0.07 eV (11%)"}, "vibrations": "calculated", "log10_prefactor_per_second_at_250_C": 13.2}, "other_reactions": [{"equation": "aniline → aniline*, which only swaps a proton with the face", "doubts": ["Some of these results are doubtful; see the notes after them."], "r²SCAN+rVV10": {"reaction_energy_eV": -1.37}, "notes_on_the_results": {"doubts": ["At 250 °C its product mostly falls back.", "Its saddle is very loose, or another motion's.", "Bonds other than its own changed too, and the energies include that.", "Its product is the whole molecule again, so its energy is no scission's, and its rate is only that of the swap."]}}]}}, "inhibitor_layers": {"H-terminated Ge": {"no_layer": "No layer was built, since by r²SCAN+rVV10 the whole molecule leaves within a second even at 100 °C, and no reaction that was found would leave a lasting product within an hour at 1 kPa and up to 400 °C."}, "HfO₂": {"form": "a layer of C₆H₆N from aniline, held by N–Hf bonds, in place of some of the face's OH (aniline + OH* → C₆H₆N* + H₂O)", "molecules_in_the_cell": 5, "molecules_per_nm2": 4.2, "height_Å": 4.2, "bonds_to_the_face": {"N–Hf": {"for_each_molecule": 1.6, "mean_Å": 2.26}}, "share_of_the_face_hidden_from_above": 0.95, "widest_opening_from_above_Å": 1.2, "widest_opening_with_one_missing_Å": 2.3, "face's_protons_left_in_the_cell": {"O–H": 3}, "energy_of_adding_the_first_eV": {"r²SCAN+rVV10": 0.23, "rev-vdW-DF2": 0.34, "optB88-vdW": 0.24, "HSE06-D3(BJ)": 0.04, "ωB97M-V": 0.19, "spread": "0.30 eV (130%)"}, "loss_by_heat": {"equation": "C₆H₆N* + H* → aniline", "doubts": ["Some of these results are doubtful; see the notes after them."], "reaction_energy_with_the_by_product_in_the_gas_eV": {"r²SCAN+rVV10": 1.11, "rev-vdW-DF2": 0.84, "optB88-vdW": 1.06, "HSE06-D3(BJ)": 1.26, "ωB97M-V": 1.13, "spread": "0.42 eV (38%)"}, "vibrations": "calculated and estimated", "log10_rate_per_molecule_per_second": {"r²SCAN+rVV10": [4.8, 6.9], "rev-vdW-DF2": [6.7, 8.0], "optB88-vdW": [0.9, 4.2, 6.4], "HSE06-D3(BJ)": [0.2, 3.6, 5.9], "ωB97M-V": [0.3, 3.7, 6.0]}, "notes_on_the_results": {"doubts": ["A stretch of its way has no located saddle, and a higher one may lie there.", "Its top has no imaginary vibration among the atoms that were moved, so it's very flat, or needs more of the face to move.", "The layer is crowded, in that its weakest molecule gains 0.5 eV less than a lone one in r²SCAN+rVV10. Any one molecule's loss can relieve that, so a fast loss may only thin the layer."]}}, "loss_by_H₂O": {"equation": "C₆H₆N* + H₂O → aniline + OH*", "doubts": ["Some of these results are doubtful; see the notes after them."], "reaction_energy_with_the_by_product_in_the_gas_eV": {"r²SCAN+rVV10": -0.2, "rev-vdW-DF2": -0.23, "optB88-vdW": -0.03, "HSE06-D3(BJ)": 0.04, "ωB97M-V": -0.04, "spread": "0.27 eV (135%)"}, "vibrations": "calculated", "log10_rate_per_molecule_per_second": {"r²SCAN+rVV10": [4.2, 4.4, 4.0], "rev-vdW-DF2": [3.8, 3.4, 3.1], "optB88-vdW": [4.4, 4.0, 3.7], "HSE06-D3(BJ)": [3.1, 2.9, 2.7], "ωB97M-V": [3.3, 3.4, 3.1]}, "notes_on_the_results": {"doubts": ["A stretch of its way has no located saddle, and a higher one may lie there.", "One of its bonds parts where no saddle was located, so its saddle is that of another stage.", "The layer is crowded, in that its weakest molecule gains 0.5 eV less than a lone one in r²SCAN+rVV10. Any one molecule's loss can relieve that, so a fast loss may only thin the layer."]}}, "notes_on_the_results": {"doubts": ["At 200 °C, with the inhibitor at 100 Pa and what it gives off at 0.1 Pa, this layer's free energy is about 1.2 eV a cell above that of the clean face, by r²SCAN+rVV10 and a lone molecule's thermal terms. So it would fill only with more of the inhibitor, or less of that gas."]}}}, "comparison": {"about": "These are calculated steps on ideal slabs, and no forecast of whether or where a film grows, even where the methods agree. A rule that we built on such steps called 22 of 50 published cases of selective deposition rightly (44%), where always saying “no selectivity” gets 25. What follows comes from the same states as the rates above. The precursor's uptake is how often an empty site gains it for at least a second. Where the bound molecule stays that long, every collision is assumed to count, less any that a calculated saddle before that state turns back. Otherwise it's the collisions times the chance of its likeliest reaction that leaves its central atom there. It has a range where a product can fall back or carry that atom off, or where the whole molecule, if it ignored its neighbours, would fill most sites but leaves within a second, as the further step that uses that state up takes a second or no time. Where r²SCAN+rVV10 has a by-product leave within that second, its calculated exit is the further step, and gives no range. By our own criterion the inhibitor stays where a lone molecule takes the layer's form within 100 s at 100 Pa, and then can't return to the gas within a second. A form that loses an H to a metal, or an acidic one to a bare metallic nitride's N or a metal's adsorbed O (whose hop to the metal is assumed), stays instead unless it's over 0.2 eV uphill in free energy, with that H adsorbed or gone as H₂ at 0.1 Pa, and always where we lack the H's energy. The layer is then taken to be complete, unless heat removes one of its molecules, or takes one over the top of a scission on a metal (other than a β hydrogen's), within a second, which may only thin it, and the precursor then has no rate. Nor has it where a form that wouldn't last crosses such a top, or loses one of two fragments other than H, sooner than it returns to the gas. Otherwise, where no form stays the surface is taken to be clean, though a few molecules may still break there, and where only another form does, whose layer wasn't calculated, the precursor has no rate. A layer is full by our own cut-off on what a further molecule gains, and a missing molecule's site is as it was before the inhibitor came. Further bonds, cross-links and reactions of a molecule's leftover ligands are left out, and only a few sorts of loss were searched. A form that has given off a by-product is assumed not to return, though on a hydroxylated oxide it might, by taking a neighbouring OH's proton.", "the_inhibitor's_fate": {"H-terminated Ge": {"r²SCAN+rVV10": ["reacts too slowly to stay", "reacts too slowly to stay", "reacts too slowly to stay"], "rev-vdW-DF2": ["reacts too slowly to stay", "reacts too slowly to stay", "reacts too slowly to stay"], "optB88-vdW": ["reacts too slowly to stay", "reacts too slowly to stay", "reacts too slowly to stay"], "HSE06-D3(BJ)": ["reacts too slowly to stay", "reacts too slowly to stay", "reacts too slowly to stay"], "ωB97M-V": ["reacts too slowly to stay", "reacts too slowly to stay", "reacts too slowly to stay"]}, "HfO₂": {"r²SCAN+rVV10": ["thins or decomposes", "thins or decomposes", "thins or decomposes"], "rev-vdW-DF2": ["thins or decomposes", "thins or decomposes", "thins or decomposes"], "optB88-vdW": ["thins or decomposes", "thins or decomposes", "thins or decomposes"], "HSE06-D3(BJ)": ["thins or decomposes", "thins or decomposes", "thins or decomposes"], "ωB97M-V": ["reacts too slowly to stay", "thins or decomposes", "thins or decomposes"]}}, "log10_of_the_precursor's_uptake_on_H-terminated Ge_over_that_on_HfO₂": {"without the inhibitor": {"r²SCAN+rVV10": [-2.6, -3.3, -3.8], "rev-vdW-DF2": [-2.9, -3.6, -3.9], "optB88-vdW": [-0.6, -1.6, -2.3], "HSE06-D3(BJ)": [-2.3, -2.9], "ωB97M-V": [-4.7, -5.0]}}, "at_250_C": {"the inhibitor": "By r²SCAN+rVV10, on H-terminated Ge the inhibitor reacts too slowly to stay, and on HfO₂ it thins or decomposes. On HfO₂ heat removes a better-held molecule of the layer in very roughly 10^-5 s (C₆H₆N* + H* → aniline, +1.1 eV). What that leaves can differ from the calculated gap. On HfO₂ H₂O removes a better-held molecule of the layer in very roughly 10^-4 s (C₆H₆N* + H₂O → aniline + OH*, -0.2 eV). What that leaves can differ from the calculated gap.", "without the inhibitor": "By r²SCAN+rVV10, on H-terminated Ge the precursor is taken up by reacting (Ge–H* + Hf(NMe₂)₄ → Ge–Hf(NMe₂)₃* + HNMe₂), at about 10^1 s⁻¹. On H-terminated Ge every H is taken to stay, but some may leave as H₂ at this temperature, and the uptake at the freed atoms, which is left out, could be far faster and so overturn any lead of the other face's. On HfO₂ the precursor is taken up by reacting (O–H* + Hf(NMe₂)₄ → O–Hf(NMe₂)₃* + HNMe₂), at about 10^4 s⁻¹. Its calculated uptake is at least tenfold faster on HfO₂ by all 5 methods. It's over 1 s⁻¹ on both by r²SCAN+rVV10, rev-vdW-DF2, optB88-vdW and HSE06-D3(BJ)."}}}